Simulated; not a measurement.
{"fragment": "CH3C(CH2)CH3", "formula": "C4H8", "face": "tetragonal MoSi₂(112)", "about": "Part of a network of reactions for the thermal atomic layer deposition of MoSi2 on itself. The slab was cut from the crystal at rev-vdW-DF2's lattice (a = 3.215, c = 7.867 Å), and is 8.3 Å thick, with its lowest 57% of atoms held and Si outermost. In rev-vdW-DF2 it had the lowest surface energy of 19 endings of 9 low-index faces that aren't polar, each in its smallest cell, at chemical potentials midway between those of the film's equilibria with its two neighbouring solids. In rev-vdW-DF2's tests of this slab with Cl, CO and an adatom, a finer k-mesh than the energies' moved an energy of adsorption by up to 0.02 eV (1.8%), a wider cell (where the site was the same) by 0.03 eV (2.3%), and more held layers by 0.09 eV (7.4%), where the percentages are of those energies' mean size. Its outer atoms shift off their symmetric places, in patterns that lie within 0.02 eV a cell of one another. The film is taken to be this form of the crystal, though it may grow in another, or be amorphous.", "method": "Plane-wave PAW DFT. rev-vdW-DF2 made the structures and vibrations, from starts that learned potentials proposed, and r²SCAN+rVV10, optB88-vdW and RPBE are single points on those structures. optB88-vdW is close kin to rev-vdW-DF2, so their agreement shows little, and RPBE has no dispersion, so it binds large fragments too weakly. A star marks what is adsorbed. Each fragment is alone in its cell on a clean face, where a film that grows is crowded and rough. Energies are electronic, with no zero-point energy unless they say so. The slab is Mo24Si60, with its lowest 48 atoms held, in a cell of 1.24 nm² by 25 Å, with a dipole correction. Its k-mesh is 2×2 shifted for structures and 3×3 for energies, which are extrapolated from a Gaussian smearing of 0.2 eV. Each energy had a search for lower electronic states. rev-vdW-DF2's also tested for a magnet, and the other methods have spin only where it found one. Free molecules and solids were relaxed in rev-vdW-DF2 too, in cells and meshes of their own, and each method has one cutoff for them and the slab. Atoms count as bonded within 1.22 times the sum of their covalent radii plus 0.1 Å, and hollows of different stacking aren't told apart. Wavenumbers are with the slab held still, so by the reduced mass the stretch of a bond to one of its atoms is too low, by up to about half where that atom is much the lighter.", "search": "The learned potential PET-MAD relaxed 112 starts, which were made by docking it at random sites. It then tried 64 changes to the lowest. Another learned potential relaxed 144 more starts. DFT relaxed 4 of the proposed structures.", "known_errors": ["Against 9 binding energies of H, O and small molecules on Ru, Rh and Ir, derived from measurements, the mean absolute error was 0.33 eV (29% of the mean size) in rev-vdW-DF2, 0.49 (43%) in r²SCAN+rVV10, 0.33 (29%) in optB88-vdW and 0.29 (25%) in RPBE. In rev-vdW-DF2, all of them were too strong. RPBE's error is mostly that of NH₃ and two alkanes, which it binds too weakly or not at all. In rev-vdW-DF2, 7 differences between them of over 0.2 eV (0.61 on average) were 25% off, and 100% had the right sign. So rev-vdW-DF2 missed our pass mark (0.2 eV and 25%, with differences under 50% off and 85% right in sign). Trends between faces are barely tested. No measured case had a halogen, a precursor or a large ligand, or was on Mo or a compound.", "A random 75 early fragments were searched again, about three times as hard and from another seed. In rev-vdW-DF2 that found a state over 0.1 eV lower (3% of a mean formation energy) in 6 of them, by at most 0.8 eV. The larger ones among them had had about 50 to 65 starts on PET-MAD, where later ones have 112."], "adsorption_energy_eV": {"reaction": "CH3C(CH2)CH3(g) → CH3C(CH2)CH3*", "rev-vdW-DF2": -1.19, "r²SCAN+rVV10": -1.34, "optB88-vdW": -1.19, "RPBE": -0.23, "range": "1.11 eV, 112% of their mean size (0.15 eV without RPBE)", "signs": "agree"}, "formation_energy_eV": {"reaction": "4 CH4(g) → CH3C(CH2)CH3* + 4 H2(g)", "rev-vdW-DF2": 2.11, "r²SCAN+rVV10": 2.37, "optB88-vdW": 2.07, "RPBE": 3.45, "range": "1.38 eV, 55% of their mean size (0.30 eV without RPBE)", "signs": "agree"}, "desorption": {"about": "Whole, by detailed balance with an ideal gas, assuming that every collision sticks with no barrier, on 15 sites a nm². It may react sooner. The adsorbate's atoms vibrate harmonically on a rigid slab, with imaginary modes and those under 50 cm⁻¹ raised to that, which understates the entropy of what is loosely bound.", "°C": [200, 300, 400], "rev-vdW-DF2_zero_point_change_on_adsorbing_eV": 0.04, "free_energy_of_adsorption_at_10_Pa_eV": {"rev-vdW-DF2": [0.18, 0.46, 0.74], "r²SCAN+rVV10": [0.03, 0.31, 0.59], "optB88-vdW": [0.18, 0.45, 0.73]}, "log10_rate_constant_per_s": {"rev-vdW-DF2": [6.0, 8.1, 9.5], "r²SCAN+rVV10": [4.4, 6.7, 8.4], "optB88-vdW": [5.9, 8.0, 9.4], "range": [1.6, 1.4, 1.1]}, "unbound_at_this_structure_or_too_weakly_bound_for_a_rate_in": ["RPBE"]}, "in_rev-vdW-DF2": {"bonded": "C to 1 Si (×2)", "bonds_to_the_slab_Å": {"C1–Si(s)": [1.97], "C4–Si(s)": [1.94]}, "own_bonds_Å": {"C1–C4": 1.55, "C4–C5": 1.53, "C4–C9": 1.53}, "bader_charge_e": -1.14, "bader_charges_e": {"C1": -0.61, "C4": -0.55, "C5": 0.01, "C9": 0.02}, "work_function_eV": {"clean": 4.58, "with_it": 4.31}, "largest_move_of_a_slab_atom_Å": 0.57, "wavenumbers_cm-1": "84 100 144 226 231 248 280 349 388 443 586 652 797 927 931 983 1019 1059 1126 1163 1191 1343 1356 1370 1423 1428 1441 1446 2895 2905 2912 2968 2970 2972 2991 2997", "poses_and_their_eV_above_it_on_the_structures_mesh": [["C to 1 Si (×2)", 0.0], ["C to 1 Si (×2)", 0.06], ["C to 1 Si (×2)", 0.15]], "structure_Å": "C1 0.00 0.00 1.43; H2 -0.85 -0.23 2.10; H3 0.18 1.09 1.48; C4 1.26 -0.80 1.85; C5 0.88 -2.05 2.64; H6 0.41 -1.76 3.60; H7 1.77 -2.66 2.88; H8 0.18 -2.69 2.09; C9 2.22 0.07 2.67; H10 1.74 0.39 3.61; H11 2.51 0.98 2.11; H12 3.14 -0.48 2.92; Si(s) -0.75 -0.43 -0.34; Si(s) 1.99 -1.25 0.11"}, "run_times": ["a search for a fragment's poses with the learned potential PET-MAD (96 atoms): 674 s on 16 vCPUs (AMD EPYC).", "relaxations with a learned potential, and not DFT (96 atoms): 22 s on one shared H100.", "rev-vdW-DF2 relaxation of a slab, 5 runs (84 to 96 atoms): 23 to 212 s each on 16 vCPUs (AMD EPYC).", "rev-vdW-DF2 single point on a slab, with a search for lower electronic states, 3 runs (84 to 96 atoms): 16 to 232 s each on 16 vCPUs (AMD EPYC).", "r²SCAN+rVV10 single point on a slab, with a search for lower electronic states, 2 runs (84 to 96 atoms): 92 to 118 s each on 16 vCPUs (AMD EPYC).", "optB88-vdW single point on a slab, with a search for lower electronic states, 2 runs (84 to 96 atoms): 29 to 45 s each on 16 vCPUs (AMD EPYC).", "RPBE single point on a slab, with a search for lower electronic states, 2 runs (84 to 96 atoms): 32 to 41 s each on 16 vCPUs (AMD EPYC).", "rev-vdW-DF2 force constants of an adsorbate by finite differences in the DFT code, 2 runs (96 atoms): 387 to 444 s each on 16 vCPUs (AMD EPYC)."]}